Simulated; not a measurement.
{"formula": "AcOF", "space_group": "R-3m", "property": "Bader charges", "method": {"name": "r²SCAN, with Bader's analysis of the density", "program": "our DFT code", "known_error": "In our tests on over 100 crystals, our DFT code's and VASP's mean charges of an element differed by 0.01 e in the median, and by about 0.3 e at most, in perchlorates, where our DFT code's match a calculation with all the electrons."}, "notes": ["A Bader charge is not an oxidation state: in a salt it's usually smaller, and in an alloy it also counts how the atoms share the space.", "Our own script averages the atoms' charges, and gives any maximum of the density on a bond between two like atoms of a non-metal or metalloid to those atoms.", "The values leave out spin–orbit coupling.", "The remaining notes are on the crystal's structure and ground state.", "The gap in r²SCAN is typically 20 to 30% too narrow, by our tests."], "values": {"mean_charges_e": {"Ac": 2.33, "O": -1.46, "F": -0.86}, "mean_basin_volumes_Å3": {"Ac": 21.8, "O": 16.6, "F": 14.8}}, "structure": {"cell": {"a": 4.198, "c": 20.951}, "sites": [["Ac", "6c", 0, 0, 0.2423], ["O", "6c", 0, 0, 0.1229], ["F", "6c", 0, 0, 0.3707]], "relaxed_in": "r²SCAN", "starting_structure": "a calculated one from the Open Quantum Materials Database"}, "ground_state": {"method": "r²SCAN", "program": "our DFT code", "energy_above_hull_meV_per_atom": 0, "magnetic_order": "none"}, "run_times": {"this_property": ["Our DFT code, r²SCAN single point with Bader charges (6 atoms, 392 k-points): 9 s on 4 vCPUs (Intel Xeon)."]}}